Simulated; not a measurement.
{"formula": "Li5Hg4Pb", "space_group": "P4/mmm", "property": "relaxed structure and formation energy", "method": {"name": "r²SCAN", "program": "our DFT code", "known_error": "On alloys and other crystals with few anions or none in our tests, it missed measured formation enthalpies by 0.05 eV per atom and volumes by 1.5% on average. Its competing phases and elements may have used any of our builds. Put on one zero, their energies agreed within 0.13 meV per atom in nine of ten, but about one magnetic run in fifty ended in another state."}, "notes": ["A learned potential took the relaxation's first steps, and DFT finished it. No distortion of lower symmetry was looked for, except any that an order of spins or orbitals brings, so the crystal may be unstable against one.", "The values with spin–orbit coupling rest on a further run, with no atom moved. All the others leave it out. In our tests on six compounds, our DFT code and VASP differed by 0.01 eV per atom on average in the coupling's effect on the formation energy.", "The hull is built from a list of measured and predicted phases of these elements, in the same method. Most of those were relaxed by a learned potential and then loosely by DFT, which in a few left the potential's cell as it was.", "Without spin–orbit coupling, which lowers free atoms of Tl, Pb, Bi and Po, the cohesive energy is too high.", "The states at the Fermi level are averaged over about 0.1 eV.", "A label such as Li1 counts that element's sites, in the structure's order.", "Our list of phases has no other structure of this formula, so none was compared."], "structure": {"cell": {"a": 3.308, "c": 17.188}, "sites": [["Li", "1a", 0, 0, 0], ["Li", "2g", 0, 0, 0.1921], ["Li", "2g", 0, 0, 0.3836], ["Hg", "2h", 0.5, 0.5, 0.0954], ["Hg", "2h", 0.5, 0.5, 0.2867], ["Pb", "1d", 0.5, 0.5, 0.5]], "relaxed_in": "r²SCAN", "before_relaxation": {"source": "a calculated one from the Open Quantum Materials Database", "space_group": "P4/mmm", "cell": {"a": 3.358, "c": 16.783}, "sites": [["Li", "1a", 0, 0, 0], ["Li", "2g", 0, 0, 0.1955], ["Li", "2g", 0, 0, 0.387], ["Hg", "2h", 0.5, 0.5, 0.0977], ["Hg", "2h", 0.5, 0.5, 0.2919], ["Pb", "1d", 0.5, 0.5, 0.5]]}}, "values": {"formation_energy_eV_per_atom": -0.363, "energy_above_hull_meV_per_atom": 4, "cohesive_energy_eV_per_atom": 1.62, "band_gap_eV": 0.0, "states_at_fermi_level_per_eV_per_atom": 0.3, "unenhanced_sommerfeld_coefficient_mJ_per_K2_per_mol_of_atoms": 0.71, "density_g_per_cm3": 9.22, "volume_Å3_per_atom": 18.81, "magnetic_order": "none", "formation_energy_with_spin_orbit_eV_per_atom": -0.397, "band_gap_with_spin_orbit_eV": 0.0, "states_at_fermi_level_with_spin_orbit_per_eV_per_atom": 0.28, "dimensions_of_bonding": 3, "is_polar": false, "nearest_neighbours_Å": {"Li–Hg": 2.85, "Li–Pb": 3.08}, "neighbours": {"Li1": "8 Hg at 2.86 Å and 6 Li (2 at 3.30 and 4 at 3.31 Å)", "Li2": "8 Hg (4 at 2.85 and 4 at 2.87 Å) and 6 Li (1 at 3.29, 1 at 3.30 and 4 at 3.31 Å)", "Li3": "4 Hg at 2.87 Å, 4 Pb at 3.08 Å and 5 Li (1 at 3.29 and 4 at 3.31 Å)", "Hg1": "8 Li (4 at 2.86 and 4 at 2.87 Å) and 6 Hg (1 at 3.28, 1 at 3.29 and 4 at 3.31 Å)", "Hg2": "8 Li (4 at 2.85 and 4 at 2.87 Å) and 5 Hg (1 at 3.29 and 4 at 3.31 Å)", "Pb": "8 Li at 3.08 Å and 4 Pb at 3.31 Å"}, "shortest_distances_of_other_pairs_Å": {"Hg–Pb": 3.67}, "lowest_mixture_of_other_formulas": [{"formula": "LiHg", "space_group": "Pm-3m", "share_of_atoms": 0.8, "formation_energy_eV_per_atom": -0.379, "structure_is_from": "the Materials Project"}, {"formula": "LiPb", "space_group": "Pm-3m", "share_of_atoms": 0.2, "formation_energy_eV_per_atom": -0.319, "structure_is_from": "the Materials Project"}], "energy_above_that_mixture_meV_per_atom": 4}, "notes_on_the_results": {"notes": ["The formation energy is relative to bcc Li, solid Hg and fcc Pb.", "The relaxed crystal is itself among the listed phases, one from OQMD.", "No lower state came from starting with parallel spins."]}, "run_times": {"relaxation_and_ground_state": ["The learned potential PET-MAD, first guess at the structure, which DFT may not use (10 atoms): 11 s on 4 vCPUs (AMD EPYC).", "Our DFT code, r²SCAN single point, 5 runs (10 atoms): from 5 s (256 k-points, light settings) to 9 s (484 k-points) on 4 vCPUs (AMD EPYC), summing to 34 s.", "Our DFT code, r²SCAN relaxation, 2 runs (10 atoms): 9 s (256 k-points, 5 steps) and 17 s (484 k-points, 6 steps) on 16 vCPUs (Intel Xeon).", "Our DFT code, r²SCAN single point with band energies (10 atoms, 288 k-points, bands at 141 k-points): 5 s on 16 vCPUs (AMD EPYC).", "Our DFT code, r²SCAN single point with density of states (10 atoms, 98 k-points, 784-point k-mesh for the density of states): 10 s on 4 vCPUs (AMD EPYC).", "Our DFT code, r²SCAN+SOC single point with density of states (10 atoms, 98 k-points, 784-point k-mesh for the density of states): 12 s on 16 vCPUs (AMD EPYC).", "Together these used 15 vCPU-minutes."]}}